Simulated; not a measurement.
{"molecule": "SiCl(NH2)2", "what": "The cross section and rate for the ionisation of diamidochlorosilicon by electrons, with its polarisability, in the gas", "formula": "H4ClN2Si", "ligands": {"NH2": "amido"}, "about": "Each species is calculated as one molecule in vacuum, in its lowest form found. Molecules are chosen to fill series, and some have never been made.", "series": ["The ions of MCl(NH2)2, in the gas", "The ions of Si(NH2)2X, in the gas", "The ions of SiClX2, in the gas", "The ions of SiClₙ(NH2)2, in the gas", "The ions of SiCl₃₋ₙ(NH2)ₙ, in the gas", "The ions of SiCl(NH2)ₙ, in the gas"], "method": {"structure": "The lowest form found of the neutral, a doublet, from starts that the learned potential OrbMol-v2 proposed. It was relaxed in ωB97X-D3(BJ), in PySCF.", "cross_section": "The binary-encounter-Bethe (BEB) model of Kim and Rudd (Phys. Rev. A 50, 3954), a formula with no fitted constant, on the binding and kinetic energies of Hartree–Fock orbitals from PySCF 2.15.1. Those are in def2-TZVP. The level with the largest share (96%) of the orbital that ωB97X-D3(BJ)'s ion lacks is moved to ωB97M-V's vertical ionisation energy, as is any that lies above that, and the others keep Hartree–Fock's energies, which are often too deep. The rates depend strongly on those levels, so they're rougher than the peak. It's the total over all the ions that a collision gives, but leaves out excitation followed by autoionisation. Orbitals of like energies are listed together. Atoms beyond Ne have that basis uncontracted, and SBKJC core potentials, after Huo and Kim (Chem. Phys. Lett. 319, 576). Ionisation from those cores is left out.", "on_G₀W₀'s_levels": "The same sum, on ωB97X-D3(BJ)'s orbitals in that basis, with their binding energies from PySCF's G₀W₀ (density-fitted, by analytic continuation), and with no level moved. Each estimates a band of the photoelectron spectrum, without spin–orbit coupling, though beyond about 20 eV a real band often breaks up into satellites. Levels that DFT puts deeper than 40 eV only keep DFT's energies, and are marked so. A level's make-up is Löwdin's, in the free atoms' orbitals. Each spin has levels of its own, which only roughly stand for the ion's multiplets.", "dipole_and_polarisability": "ωB97M-V without its VV10 term, in PySCF, with all electrons in x2c-TZVPPall and diffuse functions. The polarisability is the electronic part alone, from the dipole in small static fields."}, "checks_against_measurements": ["On 13 measured peak cross sections of main-group molecules (etchants, CO2 and halides of Si, Ga, Ge and Sn), BEB on Hartree–Fock's levels is off by a mean of 1.54 Å² (20.6%), and it misses the limits that were set beforehand (20% in values, 50% in their differences, and 85% of those with the right sign). Its mean signed error is -9.8%, and its largest is 3.71 Å². Its differences between related molecules are 38% off, and 10 of the 11 that are clearly not zero have the right sign. On those 13, BEB on G₀W₀'s levels is off by 22.7%, and misses the limits too. On 7 more (alcohols, oxides of nitrogen and C2H2), which are too few to judge, the two are off by 12.5% and 20.6%, or 16.1% and 19.5% with a rough value for SiMe4.", "The rates, and the cross sections away from the peak, aren't checked.", "On 240 measured photoelectron bands up to 20 eV, of 50 small closed-shell molecules with no metal (matched in order), G₀W₀ is off by a mean of 0.24 eV (1.6%) and at most 1.0 eV, which passes the limit of 3% that was set beforehand. On 58 measured first bands of closed shells, many with heavy atoms, G₀W₀ is off by a mean of 0.15 eV (1.3%) and at most 0.5 eV, which passes the limit of 3% that was set beforehand. Radicals' aren't checked.", "On 16 measured polarisabilities (of hydrides, halides, three metallocenes and OsO4), ωB97M-V is off by a mean of 0.31 Å³ (3.6%), which passes the limit of 6% that was set beforehand, as do its trends. It had no case like this one, so this counts as unchecked."], "vertical_ionisation_energy_eV": {"ωB97M-V": 7.67, "PBE0-D3(BJ)": 7.84, "r²SCAN-D4": 7.81, "B2GP-PLYP-D3(BJ)": 7.77, "CCSD(T)": 7.77}, "Hartree–Fock_orbitals_[binding_eV,kinetic_eV,electrons]": [[8.8, 24.8, 1, "moved to the ionisation energy"], [11.4, 38.3, 2], [11.5, 34.9, 1], [12.1, 33.2, 1], [12.4, 25.0, 2], [12.8, 25.3, 1], [13.4, 25.9, 1], [14.4, 25.9, 1], [14.9, 26.4, 1], [15.8, 39.2, 2], [18.1, 34.3, 3], [18.4, 33.8, 1], [19.0, 29.5, 1], [19.5, 27.0, 1], [29.2, 16.1, 2], [30.8, 50.1, 2], [31.6, 44.8, 2], [423.0, 601.8, 4]], "BEB_cross_section_Å²": {"8 eV": 0.0476, "10 eV": 0.346, "12 eV": 0.69, "15 eV": 1.93, "20 eV": 4.31, "30 eV": 7.79, "50 eV": 10.6, "70 eV": 11.2, "100 eV": 10.8, "200 eV": 8.47, "500 eV": 4.92, "1000 eV": 2.97}, "its_peak": {"eV": 72, "Å²": 11.2}, "BEB_rate_coefficient_for_Maxwellian_electrons_m³_per_s": {"kT = 2 eV": {"value": 4.6e-16, "with_the_methods'_highest_and_lowest_ionisation_energies": [4.2e-16, 4.6e-16]}, "kT = 3 eV": {"value": 2.9e-15, "with_the_methods'_highest_and_lowest_ionisation_energies": [2.8e-15, 2.9e-15]}, "kT = 5 eV": {"value": 1.7e-14, "with_the_methods'_highest_and_lowest_ionisation_energies": [1.6e-14, 1.7e-14]}, "kT = 10 eV": {"value": 8.1e-14, "with_the_methods'_highest_and_lowest_ionisation_energies": [8e-14, 8.1e-14]}}, "on_G₀W₀'s_levels": {"G₀W₀_levels_[binding_eV,kinetic_eV,electrons,make-up]": [[8.1, 25.7, 1, "35% Si 3p, 23% Si 3s"], [10.5, 39.7, 2, "82% N 2p"], [10.7, 35.7, 1, "65% N 2p, 27% Cl 3p"], [11.1, 34.9, 1, "57% N 2p, 37% Cl 3p"], [11.8, 25.1, 2, "88% Cl 3p"], [12.1, 24.5, 1, "66% Cl 3p, 20% N 2p"], [12.4, 24.6, 1, "51% Cl 3p, 26% N 2p"], [13.6, 26.5, 1, "62% Cl 3p"], [14.0, 27.0, 1, "59% Cl 3p"], [14.8, 40.0, 2, "72% N 2p"], [17.1, 34.9, 3, "64% N 2p, 29% H 1s"], [17.4, 34.3, 1, "64% N 2p, 28% H 1s"], [17.8, 28.0, 2, "57% N 2p, 20% Si 3s"], [24.8, 17.0, 2, "80% Cl 3s"], [26.8, 51.1, 2, "63% N 2s, 26% H 1s"], [27.5, 44.4, 2, "56% N 2s, 24% H 1s"], [391.8, 601.4, 4, "100% N 1s", "DFT's"]], "BEB_cross_section_Å²": {"10 eV": 0.252, "12 eV": 0.79, "15 eV": 2.35, "20 eV": 5.1, "30 eV": 8.91, "50 eV": 11.9, "70 eV": 12.4, "100 eV": 11.9, "200 eV": 9.26, "500 eV": 5.34, "1000 eV": 3.21}, "its_peak": {"eV": 70, "Å²": 12.4}, "BEB_rate_coefficient_for_Maxwellian_electrons_m³_per_s": {"kT = 2 eV": 4.7e-16, "kT = 3 eV": 3.3e-15, "kT = 5 eV": 1.9e-14, "kT = 10 eV": 9.2e-14}, "agreement": "Its first level, at 8.05 eV, is 5% above ωB97M-V's vertical ionisation energy. Its peak is 11% above that on Hartree–Fock's levels, and its rate at kT = 3 eV is 12% above theirs."}, "in_ωB97M-V": {"dipole_moment_D": 2.19, "mean_polarisability_Å³": 9.45}, "atoms_in_ωB97X-D3(BJ)_Å": "Si 0.000 0.000 0.000; Cl -0.198 -0.868 -1.885; N -1.586 -0.045 0.647; H -1.756 0.333 1.567; H -2.191 -0.823 0.439; N 0.482 1.638 0.031; H -0.163 2.364 -0.244; H 1.443 1.900 -0.113", "run_times": ["ωB97X-D3(BJ) relaxations of a neutral species, with its vibrations, and its single points in four functionals and with spin–orbit coupling, and its ions at that structure, its Hartree–Fock orbitals and its dipole in small fields, in PySCF (8 atoms): 404 s on 4 vCPUs (AMD EPYC).", "ωB97X-D3(BJ) single points of a neutral and its cation, with the neutral's Hartree–Fock orbitals and G0W0 levels, in PySCF (8 atoms): 48 s on 4 vCPUs (Intel Xeon)."]}